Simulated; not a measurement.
{"formula": "CuMn3(PO4)4", "space_group": "Pm", "property": "surface energy and work function", "of": {"face": "(0 1 0)", "terminations": ["2 O, with Mn2P2O4 at 1.18 Å beneath it as cut", "2 O, with CuMnP2O4 at 1.21 Å beneath it as cut"]}, "method": {"name": "r²SCAN on a slab", "program": "dft", "known_error": "In our r²SCAN tests on four faces of Fe and Ni, work functions were 0.25 to 1.0 eV too low, and Fe's mean surface energy matched measurement; other magnets' are untested."}, "notes": ["The slab was started in the crystal's magnetic order, and no other was tried at the face.", "The surface stress is rough: in our test on one face of a metal, it went from 0.8 to 1.9 N/m with the mesh and the thickness.", "The moments are sizes, for each element's outermost atoms, however deep those lie. Each is within a sphere whose radius is about 0.4 of its atom's shortest bond, so a change in that bond at the face changes the value by that alone.", "The cut breaks 6.6 Mn–O (1.97 to 1.99 Å) and 2.2 Cu–O (2.04 Å) bonds per nm², for the two new faces together.", "The slab's two sides differ, so its energy and stress are their means, and any pair of numbers is in the order of the terminations.", "The slab's atoms weren't shaken in DFT, so any distortion that orders the orbitals at the face may have been missed. In our tests with a U on six faces whose ions have a choice of orbitals, shaking lowered two surface energies, by 12 and 23%.", "The slab is bare and stoichiometric. A learned potential (PET-OMat) chose its cut and starting positions, from which r²SCAN relaxed it, with its middle held. A reconstruction may have been missed, and no other thickness was tried.", "The remaining notes are on the crystal's structure and ground state.", "r²SCAN binds monovalent Cu in oxides too weakly against divalent Cu and the metal, by about 0.1 eV for each Cu atom in our test against measurement. So it makes Cu₂O unstable against CuO and Cu, though the real one is stable.", "Without a U, r²SCAN can turn an insulating oxide or halide with moments into a metal.", "r²SCAN can give a metal moments that are too large, or that the real one lacks, and can choose the wrong order."], "caution": "Some of these results are doubtful; see the notes after them.", "values": {"mean_surface_energy_J_per_m2": 0.42, "work_function_eV": [7.36, 7.7], "mean_tensile_surface_stress_averaged_over_directions_N_per_m": -0.2, "outer_atoms_move_out_from_slab_middle_A": [{"O": -0.08}, {"O": {"least": -0.27, "greatest": -0.12}}], "moment_within_spheres_of_topmost_atoms_μB": [{"Mn": 3.12, "Cu": 0.78}, {"Mn": 3.1, "Cu": 0.71}], "their_moment_within_spheres_in_the_crystal_μB": [{"Mn": {"least": 2.88, "greatest": 3.19}, "Cu": 0.77}, {"Mn": 3.15, "Cu": 0.77}]}, "structure": {"cell": {"a": 4.747, "b": 5.811, "c": 9.604, "beta": 90.53}, "sites": [["Cu", "1a", -0.0057, 0, 0.011], ["Mn", "1a", 0.342, 0, 0.5073], ["Mn", "1b", 0.4745, 0.5, 0.0668], ["Mn", "1b", 0.8356, 0.5, 0.5697], ["P", "1a", 0.5095, 0, 0.1968], ["P", "1a", 0.8096, 0, 0.6969], ["P", "1b", 0.3026, 0.5, 0.3807], ["P", "1b", 1.0288, 0.5, 0.886], ["O", "1a", 0.1255, 0, 0.6677], ["O", "1a", 0.1928, 0, 0.18], ["O", "1a", 0.5772, 0, 0.3543], ["O", "1a", 0.7592, 0, 0.8509], ["O", "1b", 0.0684, 0.5, 0.7281], ["O", "1b", 0.2454, 0.5, 0.2242], ["O", "1b", 0.6204, 0.5, 0.4067], ["O", "1b", 0.7134, 0.5, 0.9134], ["O", "2c", 0.1912, 0.2983, 0.9568], ["O", "2c", 0.1549, 0.2944, 0.4537], ["O", "2c", 0.6543, 0.2116, 0.1271], ["O", "2c", 0.6569, 0.2051, 0.6216]], "relaxed_in": "r²SCAN", "starting_structure": "a calculated one from the Materials Project", "slab": {"atoms": 96, "thickness_A": 11.6, "surface_cell": {"a": 4.75, "b": 19.21, "gamma": 89.5}}}, "ground_state": {"method": "r²SCAN", "program": "dft", "energy_above_hull_meV_per_atom": 36, "magnetic_order": "antiferromagnetic", "kind_of_order_is_decided_in_this_method": false}, "notes_on_the_results": {"notes": ["In r²SCAN+U (U = 1.7 eV on Mn) the crystal is a metal. Here it's relaxed and cut without the U, which our slabs keep only for closed shells, or for magnets with a clear gap. The slab's d or f electrons may still have settled in other orbitals than the crystal's, which isn't checked directly.", "The remaining notes are on the crystal's structure and ground state.", "The magnetic order is undecided, since the lowest states are too close to rank with confidence."]}, "run_times": {"this_property": ["The learned potential PET-OMat, first guess at the structure, which DFT may not use (48 atoms): 16 s on 4 vCPUs (AMD EPYC).", "The learned potential PET-OMat, screening and relaxations of candidate slabs, 5 runs: from 8 s (at most 96 atoms) to 9.0 min (at most 96 atoms, 1 face) on 16 vCPUs, summing to 28 min.", "r²SCAN relaxation in a fixed cell, 4 runs (spin-polarised, cell with vacuum): from 6.6 min (48 atoms, 56 k-points, 7 steps) to 32 min (144 atoms, 16 k-points, 8 steps) on 16 vCPUs (Intel Xeon), summing to 66 min.", "r²SCAN single point, 6 runs (spin-polarised): from 3.6 min (48 atoms, 120 k-points, cell with vacuum) to 9.7 min (48 atoms, 504 k-points) on 16 vCPUs (Intel Xeon), summing to 46 min.", "r²SCAN single point (144 atoms, 36 k-points, spin-polarised, cell with vacuum): 16 min on 32 vCPUs (Intel Xeon).", "Together these used 46 vCPU-hours.", "These runs were for 4 cuts of its faces together."]}}